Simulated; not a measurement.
{"formula": "YHfCu2", "space_group": "P4/mmm", "property": "electric field gradients and quadrupole couplings", "method": {"name": "r²SCAN", "program": "dft", "known_error": "In our tests on 74 crystals, 83 quadrupole couplings of various elements lay typically 10% from the measured ones, and within 25% four times in five, though small ones can be far off."}, "notes": ["The gradients are for atoms at rest. Vzz is the tensor's principal value of largest size. A coupling is the size of eQVzz/h, for the isotope's tabulated quadrupole moment Q (Stone, IAEA, INDC(NDS)-0833, 2021).", "Spin–orbit coupling is left out, which can move the gradients at and beside Hf. In our tests it moved some heavy elements' by next to nothing, and Bi's in Bi₂Se₃ by over half."], "caution": "Some of these results are doubtful; see the notes after them.", "values": {"sites": {"Y": {"Vzz_1e21_V_per_m2": -6.54, "asymmetry": 0.0}, "Hf": {"Vzz_1e21_V_per_m2": 15.7, "asymmetry": 0.0, "isotope": "177Hf", "quadrupole_coupling_size_MHz": 1277, "highest_NQR_line_MHz": 274}, "Cu": {"Vzz_1e21_V_per_m2": -1.83, "asymmetry": 0.0, "Vzz_axis": "along c (towards a neighbouring Cu)", "isotope": "63Cu", "quadrupole_coupling_size_MHz": 9.72, "highest_NQR_line_MHz": 4.86}}}, "structure": {"cell": {"a": 3.337, "c": 6.724}, "sites": [["Y", "1a", 0, 0, 0], ["Hf", "1b", 0, 0, 0.5], ["Cu", "2h", 0.5, 0.5, 0.2939]], "relaxed_in": "r²SCAN", "starting_structure": "a calculated one from the Alexandria database"}, "ground_state": {"method": "r²SCAN", "program": "dft", "energy_above_hull_meV_per_atom": 59, "magnetic_order": "none"}, "notes_on_the_results": {"notes": ["By Löwdin's projections, Cu's d orbitals hold 9.64 electrons, and dxy + dx²−y² − (dxz + dyz)/2 − dz² is 0.00, with z along the axis of Vzz. These counts move charge from anions to cations, so they compare only between sites with like neighbours, and to about 0.03 electron. A positive imbalance makes Vzz more positive, but uneven p orbitals, which aren't counted, often outweigh it.", "At Y and Hf, a coarser mesh of k-points may change the gradient by up to a quarter, or by 0.04 × 10²¹ V/m² where it is small."]}, "run_times": {"this_property": ["r²SCAN single point with electric field gradients (4 atoms, 13,750 k-points): 16 s on 16 vCPUs (AMD EPYC).", "r²SCAN single point with electric field gradients (4 atoms, 5,202 k-points): 25 s on 4 vCPUs (AMD EPYC).", "r²SCAN single point (4 atoms, 2,744 k-points): 19 s on 4 vCPUs (AMD EPYC).", "Together these used 7.2 vCPU-minutes."]}}